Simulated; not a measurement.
{"formula": "Li2TlAlSe4", "space_group": "I-4", "property": "effective masses", "method": {"name": "r²SCAN+rVV10 without spin–orbit coupling or phonons, as the bare bands' conductivity masses, averaged over each edge's carriers at 300 K", "program": "The DFT code and BoltzTraP2 26.3.1", "known_error": "In our tests against HSE06 with spin–orbit coupling, r²SCAN's mean masses were 8% off for the electrons of 12 semiconductors and 13% off for the holes of nine, which were mostly too light."}, "notes": ["A carrier's mass is the harmonic mean over directions.", "The distance to the next band is the least at one k-point, among the states within 0.1 eV of the edge.", "Spin–orbit coupling on its heavy atoms can change the masses markedly.", "Spin–orbit coupling splits a degenerate valence top, and can make the holes' density-of-states mass lighter.", "The remaining notes are on the crystal's structure and ground state.", "The gap in r²SCAN+rVV10 is typically 20 to 30% too narrow, by our tests.", "With spin–orbit coupling a gap in r²SCAN+rVV10 is usually too narrow, so it needn't be nearer the real one than the gap without."], "structure": {"cell": {"a": 5.909, "c": 11.353}, "sites": [["Li", "2a", 0, 0, 0], ["Li", "2c", 0, 0.5, 0.25], ["Tl", "2b", 0, 0, 0.5], ["Al", "2d", 0, 0.5, 0.75], ["Se", "8g", 0.2277, 0.2502, 0.8656]], "relaxed_in": "r²SCAN+rVV10", "starting_structure": "a calculated one from the Open Quantum Materials Database"}, "values": {"electron_mass_mₑ": 0.37, "electron_masses_by_direction_mₑ": {"in the ab plane": 0.32, "along c": 0.57}, "electron_density_of_states_mass_mₑ": 0.36, "effective_density_of_conduction_states_at_300_K_per_cm3": 5.3e+18, "conduction_bottom_at": "Γ", "distance_to_the_next_conduction_band_eV": 1.79, "hole_mass_mₑ": 1.1, "hole_masses_by_direction_mₑ": {"in the ab plane": 1.2, "along c": 0.99}, "hole_density_of_states_mass_mₑ": 4.3, "effective_density_of_valence_states_at_300_K_per_cm3": 2.2e+20, "valence_top_at": "Γ", "distance_to_the_next_valence_band_eV": 0.0}, "ground_state": {"method": "r²SCAN+rVV10", "program": "dft", "energy_above_hull_meV_per_atom": 0, "magnetic_order": "none"}, "notes_on_the_results": {"notes": ["Two bands meet at the valence top, to within 5 meV."]}, "run_times": {"this_property": ["r²SCAN+rVV10 single point with band energies (8 atoms, 4×4×4 k-mesh, bands at 39 k-points): 17 s on 4 vCPUs (Intel Xeon).", "r²SCAN+rVV10 single point with band energies, 5 runs (8 atoms, 4×4×4 k-mesh): from 13 s (bands at 265 k-points) to 23 s (bands at 320 k-points) on 16 vCPUs (Intel Xeon), summing to 93 s.", "BoltzTraP2, band interpolation and Boltzmann transport (8 atoms, 4 bands, 801 irreducible k-points): 18 s on 4 vCPUs (AMD EPYC).", "Together these used 27 vCPU-minutes."]}}